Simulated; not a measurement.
{"formula": "LaSc5", "space_group": "Cm", "property": "orbital make-up of the electronic states", "method": {"name": "r²SCAN, with Löwdin's projections of the states", "program": "our DFT code", "known_error": "In our tests on 61 crystals, our DFT code and VASP agreed within 0.05 eV on a centre and 1 point on a share nine times in ten, but another choice of orbitals often changes a share by 10 to 60% of itself, and typically moves a centre by 0.1 eV, or by 0.3 for an early metal's d and 0.7 for a metal's p."}, "notes": ["Our DFT code projects the states on free atoms' orbitals, made orthogonal by Löwdin's method, and our own script averages over energy, so counts and shares are approximate.", "A shell's centre is the mean energy of the middle 80% of its filled states, over all its element's atoms, and its marks are the means around their 10% and 90% points. Its count includes its share of the bonds, so a formally empty shell has one too.", "Energies are from the Fermi level, and states are counted down to −12 eV, or −17 for La 5d and Sc 3d. A shell may have gaps between its marks, so its centre is a mean and needn't be a level. Weight in a distant band can pull a mark far out, and the centre too.", "Densities of states are of both spins, and are converged to about 5%, except beside narrow peaks and in dips. Those at the Fermi level are averaged over about 0.1 eV, so beside a steep edge they take in its tail.", "The rest of the states lies in shells that aren't named, such as most elements' outer s, or in no orbital, as between the atoms. Most metals' empty p shells aren't projected on, so their neighbours' counts and shares take in part of that weight.", "The d shells of La and Sc are wide enough to take in part of the neighbours' states, so their weight in the filled states and at the Fermi level can be too high.", "The f shell of La is empty in the free atom, so its count is mixed in from other states, and its weight in the filled states and at the Fermi level depends much on the projection.", "The remaining notes are on the crystal's structure and ground state.", "r²SCAN can give a metal moments that are too large, or that the real one lacks, and can choose the wrong order."], "structure": {"cell": {"a": 12.247, "b": 3.402, "c": 7.978, "beta": 103.98}, "sites": [["La", "2a", 0, 0, 0], ["Sc", "2a", 0.0579, 0, 0.5931], ["Sc", "2a", 0.3289, 0, 0.6471], ["Sc", "2a", 0.3835, 0, 0.2775], ["Sc", "2a", 0.675, 0, 0.333], ["Sc", "2a", 0.7256, 0, 0.9251]], "relaxed_in": "r²SCAN", "starting_structure": "a calculated one from the Alexandria database"}, "values": {"filled_shells": {"La 5d": {"electrons_per_atom": 2.9, "centre_eV": -1.2, "lower_mark_eV": -2.4, "upper_mark_eV": -0.3}, "La 4f": {"electrons_per_atom": 0.1, "centre_eV": -0.61, "lower_mark_eV": -1.5, "upper_mark_eV": -0.1}, "Sc 3d": {"electrons_per_atom": 1.8, "centre_eV": -0.85, "lower_mark_eV": -2.0, "upper_mark_eV": -0.2}}, "states_at_the_fermi_level_per_eV_per_atom": 1.06, "mean_states_per_eV_per_atom_in_ranges_from_the_fermi_level": {"−1.5 to 0 eV": 1.24, "−0.3 to 0 eV": 1.01, "0 to 0.3 eV": 1.3, "0 to 1.5 eV": 1.71}, "shares_at_the_fermi_level_percent": {"Sc 3d": 71, "La 5d": 13, "La 4f": 2, "the rest": 13}, "states_at_the_fermi_level_per_eV_per_atom_of_its_element": {"La 5d": 0.85, "La 4f": 0.14, "Sc 3d": 0.9}}, "ground_state": {"method": "r²SCAN", "program": "our DFT code", "energy_above_hull_meV_per_atom": 65, "magnetic_order": "antiferromagnetic"}, "notes_on_the_results": {"notes": ["Within 1.5 eV of the Fermi level the density of states, per eV and atom and averaged over about 0.1 eV, is highest (2.42) at the upper end of that range. Within 1.5 eV of the Fermi level it is lowest (0.75) at the lower end of that range."]}, "run_times": {"this_property": ["Our DFT code, r²SCAN single point with density of states, 2 runs (12 atoms, 150 k-points, 1,026-point k-mesh for the density of states, spin-polarised): 4.9 to 11 min each on 16 vCPUs (AMD EPYC)."]}}